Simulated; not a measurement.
{"material": "amorphous Si₉₅Ca₅ oxynitride with 52% N", "nominal_atomic_percent": {"Ca": 1.96, "N": 31.59, "O": 29.16, "Si": 37.29}, "how_its_cells_were_made": "The learned potential PET-MAD-S 1.6 cooled 6 melts of about 102 atoms (starting temperature 3900 to 4200 K) at 86 to 92 K/ps, with its pressure corrected to DFT's, to 45% of their starting temperature, and then to 300 K in a few ps. VASP, in r²SCAN+rVV10 without spin, then relaxed each glass's atoms and volume at 0 K. Springs kept the hot anions from pairing. So fast a quench leaves more disorder than a real glass has, and the composition may really crystallise or unmix.", "cell": "Number 2 of 6. One cell's values scatter about the glass's.", "atoms_in_the_cell": {"Ca": 2, "N": 32, "O": 30, "Si": 38}, "structure": {"method": "A learned potential's quench, last relaxed in r²SCAN+rVV10 by our DFT code.", "cubic_cell_side_angstrom": 10.726, "positions_angstrom": {"Ca": [[5.72, 5.62, 9.66], [7.84, 1.18, 5.18]], "N": [[0.82, 5.68, 9.05], [6.95, 8.04, 3.95], [2.71, 3.12, 9.92], [7.6, 7.63, 9.78], [9.2, 3.63, 1.09], [2.82, 7.16, 7.85], [9.35, 9.99, 8.39], [4.45, 9.74, 7.41], [9.32, 4.51, 7.82], [3.45, 0.3, 5.14], [10.09, 10.54, 2.92], [4.58, 9.78, 2.86], [5.07, 7.36, 6.08], [3.04, 2.75, 7.15], [2.34, 1.12, 2.74], [5.24, 3.86, 5.84], [1.0, 4.66, 0.89], [5.62, 1.22, 6.94], [8.39, 2.05, 9.34], [9.67, 9.72, 5.88], [7.29, 8.55, 7.07], [9.45, 1.61, 6.83], [1.08, 5.11, 6.24], [8.35, 5.39, 2.88], [1.23, 0.35, 7.25], [1.35, 7.42, 10.68], [8.28, 0.15, 0.44], [2.7, 3.62, 4.33], [7.25, 10.69, 2.7], [10.64, 3.81, 3.49], [6.03, 9.99, 5.12], [6.66, 10.28, 9.07]], "O": [[10.57, 7.98, 3.94], [8.09, 2.93, 4.09], [7.42, 3.13, 7.02], [1.46, 5.86, 3.61], [5.3, 0.34, 0.71], [4.22, 1.11, 9.17], [1.2, 1.93, 5.46], [7.41, 4.55, 10.62], [1.1, 10.06, 1.01], [3.36, 3.78, 1.74], [0.36, 1.93, 1.38], [4.58, 1.86, 3.29], [9.1, 5.2, 5.27], [6.94, 6.51, 1.46], [5.22, 3.45, 8.53], [9.51, 6.21, 0.46], [3.33, 5.69, 10.31], [2.07, 8.15, 2.54], [0.6, 3.07, 8.08], [1.2, 10.04, 4.58], [5.24, 7.76, 8.79], [5.9, 5.69, 4.09], [2.09, 7.61, 5.3], [3.42, 9.05, 0.44], [6.96, 5.75, 6.68], [5.98, 8.65, 1.02], [9.39, 7.11, 7.06], [8.59, 8.52, 1.61], [3.58, 5.44, 5.97], [6.82, 2.33, 0.92]], "Si": [[7.05, 6.44, 3.21], [8.04, 2.99, 0.04], [1.18, 4.49, 4.43], [6.79, 0.76, 1.2], [5.28, 0.23, 8.37], [1.92, 8.64, 0.99], [1.43, 2.11, 7.11], [7.4, 7.92, 0.64], [0.31, 5.97, 10.72], [5.53, 5.63, 5.71], [2.6, 4.24, 0.34], [4.29, 8.04, 7.47], [8.74, 10.12, 1.91], [6.4, 8.37, 5.64], [8.41, 5.19, 1.17], [8.27, 0.24, 9.43], [2.26, 6.39, 6.37], [3.55, 3.74, 5.82], [8.98, 4.21, 3.96], [5.86, 2.91, 7.07], [4.81, 10.72, 6.05], [1.38, 7.44, 3.82], [3.21, 2.73, 2.95], [8.61, 5.66, 6.73], [0.3, 4.66, 7.79], [3.74, 2.65, 8.81], [8.97, 8.71, 7.14], [10.41, 9.55, 4.33], [4.72, 9.63, 1.17], [3.74, 0.43, 3.46], [1.81, 0.39, 5.59], [10.19, 0.18, 7.16], [6.74, 8.55, 8.73], [2.23, 6.6, 9.39], [8.81, 2.81, 7.79], [6.2, 9.58, 3.48], [0.84, 0.56, 2.08], [0.01, 3.49, 1.75]]}}, "density": {"method": "The volume that VASP's r²SCAN+rVV10 gave after the learned potential's quench.", "known_error": "It was 4% from the measured density (root mean square) in 45 oxide glasses and dense films.", "g_per_cm3": 2.79}, "thermal_conductivity": {"method": "Calculated by the harmonic theory of Allen and Feldman, in r²SCAN+rVV10 without spin, by our plane-wave PAW DFT code. That relaxed the cell's atoms again at its volume, to 0.003 eV/Å, and found its force constants by perturbation theory, at 500 eV and Γ. They were interpolated to 4×4×4 wavevectors, with the long-ranged forces of the Born charges. A mode's diffusivity sums its couplings to the others by the heat flux, and we gave that sum's delta function a Gaussian's standard deviation of 1.7 meV, which is four spacings of the lower half of the modes. The modes have Bose–Einstein statistics, and the structure is frozen at every temperature. Anharmonicity, the long free paths of sound waves, any electrons' heat and a film's interfaces are left out.", "known_error": "It usually reads low, and it failed its check on films. For about 55 bulk oxide glasses at room temperature, it gave a median 0.8 of the measured value, and 0.65 to 1.1 for eight in ten. About a quarter of those were measured as diffusivities, which we multiplied by our own heat capacities. For 19 oxide and nitride films the median was 0.8 too, but that range was 0.5 to 1.6, and it predicted the changes between one laboratory's films no better than assuming none. In–Zn and In–Ga–Zn oxides read 0.45 to 0.75, and no oxide of Hf or Zr could be checked. Other temperatures are nearly unchecked, and the cold values can be much lower still, as Si₃N₄'s was at 100 K.", "cautions": ["Some of these results are doubtful; see the notes after them."], "at_300_k_w_per_m_k": 1.06, "along_x_y_and_z_at_300_k_w_per_m_k": [0.993, 1.13, 1.06], "by_temperature_w_per_m_k": {"100 K": 0.416, "150 K": 0.647, "200 K": 0.825, "250 K": 0.96, "300 K": 1.06, "400 K": 1.21, "500 K": 1.3, "600 K": 1.35}, "notes_on_the_results": {"cautions": ["In this cell, halving or doubling the Gaussian changes the value at 100 K by 10%."]}}, "dielectric_response": {"method": "Perturbation theory in r²SCAN+rVV10 by our DFT code, on a shifted 2×2×2 mesh, with the ions' part from the harmonic modes at Γ. One soft mode can dominate that part in a cell.", "known_error": "These weren't themselves checked against measurements. In 356 oxide cells both constants were a median 2% above those of a method in VASP, whose static constant erred by about 25% against measured oxides. That one was 1.6 to 1.8 times too high for five of nine films with much La or Zr, and only 0.4 to 0.6 of the four highest measured constants, those of Nb₂O₅, SrTa₂O₆, LaLuO₃ and a bismuth borate.", "electronic_dielectric_constant": 3.17, "static_dielectric_constant": 7.09, "mean_born_charges_e": {"Ca": 2.47, "N": -2.21, "O": -1.86, "Si": 3.2}}, "run_times": ["r²SCAN+rVV10 relaxation, perturbation theory with a field and Allen–Feldman sums in our DFT code (102 atoms): 354 s on 16 vCPUs (AMD EPYC)."]}